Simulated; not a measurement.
{"material": "amorphous La₀.₆Y₀.₄O₁.₅ on GaN", "family": "amorphous insulators on GaN and silicon carbide", "design": {"channel": "GaN", "host": "La", "guest": "Y", "share": 0.4, "nitrogen": 0}, "what": "one periodic stack of amorphous La₀.₆Y₀.₄O₁.₅ and GaN(0001), with two interfaces", "formula": "Ga120La24Y16H18N120O69", "method": "Quenched from the melt with the learned potential PET-MAD, and partly relaxed in r²SCAN with the channel's inner planes held. The barriers use this stack's line-up, HSE06 edges for the channel, and dielectric-dependent PBE0 edges for the vibrating glass. The channel is two mirrored halves, whose backs are capped with hydrogen and face each other across a gap.", "check_against_measurements": {"summary": "Barriers for holes were compared with 18 photoemission values from three groups, mostly of simple oxides on GaN. A change of insulator within one group's values was 0.63 eV off, against 1.03 eV for predicting no change, but among the metal oxides alone it was hardly better than predicting no change. Barriers for electrons failed the same check (1.6 eV off, no better than no change), and oxynitrides, the interface's own dipole and the other properties are unchecked.", "properties": {"barrier for holes": {"bar": "missed, with an error in a change of 0.63 eV, where 0.5 was allowed and predicting no change gives 1.03", "least_change_taken_as_resolved": "0.65 eV"}}, "failed": {"barrier for electrons": "an error in a change of 1.63 eV, against a bar of 0.50 and 1.60 for predicting no change"}}, "known_limit": "Against 12 measured cases on GaN and SiC, ten of this method's conduction edges were within about 0.8 eV, as often high as low. MgO's was about 3 eV too low, and that of an oxide of Al and Ti 1.5 eV too high. So a change in the barrier for electrons between insulators was no better than predicting none.", "caveats": ["By our own rule, a cell is partly crystallised if its cations' strongest Bragg peak is over half a perfect crystal's. Glassy ones have 0.15 to 0.4 of it, and some lie between.", "The hybrid's gaps of these glasses can miss those of real films by about 2 eV either way. Silica's is 9.9 eV against a measured 8.9 (Afanas'ev and Stesmans, 2000), and MgO's barriers on GaN are 2.3 eV for holes and 0.1 for electrons, against a measured 1.2 and 2.8 (Supardan and colleagues, 2019)."], "against_photoemission": "This very pair wasn't compared. In the check's La₂O₃ on GaN, the barrier for holes is 0.97 eV below one group's measured value. This design may miss by another amount.", "quench_ps": 13.8, "partly_crystallised": false, "strongest_bragg_peak_of_the_cations": 0.406, "barriers_ev": {"electrons": 2.447, "holes": -0.302}, "r2scan_gap_at_one_k_point_ev": 1.324, "largest_force_left_ev_angstrom": 1.491, "structure_from_learned_potential": {"lattice_angstrom": [[9.567, 5.524, 0.0], [-9.567, 5.524, 0.0], [0.0, 0.0, 48.766]], "sites_fractional": [["Ga", 0.0024, 0.5015, 0.5687], ["Ga", 0.1763, 0.8461, 0.5766], ["Ga", 0.0014, 0.001, 0.575], ["Ga", 0.1767, 0.3343, 0.576], ["Ga", 0.3309, 0.665, 0.5764], ["Ga", 0.3368, 0.1676, 0.5641], ["Ga", 0.5017, 0.5034, 0.5768], ["Ga", 0.6686, 0.8336, 0.5683], ["Ga", 0.5093, 0.0002, 0.5782], ["Ga", 0.6632, 0.3278, 0.5795], ["Ga", 0.8389, 0.6659, 0.5759], ["Ga", 0.838, 0.1722, 0.5775], ["N", 0.1675, 0.6735, 0.5625], ["N", 0.3455, 0.0029, 0.5611], ["N", 0.1672, 0.1655, 0.5604], ["N", 0.3367, 0.503, 0.562], ["N", 0.4992, 0.8312, 0.5624], ["N", 0.5051, 0.3379, 0.5623], ["N", 0.6717, 0.6671, 0.5623], ["N", 0.8347, 0.0043, 0.5623], ["N", 0.6704, 0.1682, 0.5634], ["N", 0.8295, 0.4929, 0.5628], ["N", 0.0046, 0.8352, 0.5624], ["N", 0.0078, 0.3353, 0.5627], ["Ga", 0.1683, 0.669, 0.5216], ["Ga", 0.3349, 0.9971, 0.5209], ["Ga", 0.1641, 0.1667, 0.5204], ["Ga", 0.3338, 0.5005, 0.5224], ["Ga", 0.4983, 0.8333, 0.5217], ["Ga", 0.5045, 0.3374, 0.5214], ["Ga", 0.6672, 0.6653, 0.5215], ["Ga", 0.8348, 0.0023, 0.5215], ["Ga", 0.6669, 0.167, 0.5233], ["Ga", 0.831, 0.4985, 0.5219], ["Ga", 0.0008, 0.8334, 0.5224], ["Ga", 0.0007, 0.3318, 0.5218], ["N", 0.0, 0.5, 0.509], ["N", 0.1667, 0.8333, 0.509], ["N", 0.0, 0.0, 0.509], ["N", 0.1667, 0.3333, 0.509], ["N", 0.3333, 0.6667, 0.509], ["N", 0.3333, 0.1667, 0.509], ["N", 0.5, 0.5, 0.509], ["N", 0.6667, 0.8333, 0.509], ["N", 0.5, 0.0, 0.509], ["N", 0.6667, 0.3333, 0.509], ["N", 0.8333, 0.6667, 0.509], ["N", 0.8333, 0.1667, 0.509], ["Ga", 0.0, 0.5, 0.4688], ["Ga", 0.1667, 0.8333, 0.4688], ["Ga", 0.0, 0.0, 0.4688], ["Ga", 0.1667, 0.3333, 0.4688], ["Ga", 0.3333, 0.6667, 0.4688], ["Ga", 0.3333, 0.1667, 0.4688], ["Ga", 0.5, 0.5, 0.4688], ["Ga", 0.6667, 0.8333, 0.4688], ["Ga", 0.5, 0.0, 0.4688], ["Ga", 0.6667, 0.3333, 0.4688], ["Ga", 0.8333, 0.6667, 0.4688], ["Ga", 0.8333, 0.1667, 0.4688], ["N", 0.1667, 0.6667, 0.4557], ["N", 0.3333, 1.0, 0.4557], ["N", 0.1667, 0.1667, 0.4557], ["N", 0.3333, 0.5, 0.4557], ["N", 0.5, 0.8333, 0.4557], ["N", 0.5, 0.3333, 0.4557], ["N", 0.6667, 0.6667, 0.4557], ["N", 0.8333, 1.0, 0.4557], ["N", 0.6667, 0.1667, 0.4557], ["N", 0.8333, 0.5, 0.4557], ["N", 0.0, 0.8333, 0.4557], ["N", 1.0, 0.3333, 0.4557], ["Ga", 0.1667, 0.6667, 0.4156], ["Ga", 0.3333, 1.0, 0.4156], ["Ga", 0.1667, 0.1667, 0.4156], ["Ga", 0.3333, 0.5, 0.4156], ["Ga", 0.5, 0.8333, 0.4156], ["Ga", 0.5, 0.3333, 0.4156], ["Ga", 0.6667, 0.6667, 0.4156], ["Ga", 0.8333, 1.0, 0.4156], ["Ga", 0.6667, 0.1667, 0.4156], ["Ga", 0.8333, 0.5, 0.4156], ["Ga", 0.0, 0.8333, 0.4156], ["Ga", 1.0, 0.3333, 0.4156], ["N", 0.0, 0.5, 0.4025], ["N", 0.1667, 0.8333, 0.4025], ["N", 0.0, 0.0, 0.4025], ["N", 0.1667, 0.3333, 0.4025], ["N", 0.3333, 0.6667, 0.4025], ["N", 0.3333, 0.1667, 0.4025], ["N", 0.5, 0.5, 0.4025], ["N", 0.6667, 0.8333, 0.4025], ["N", 0.5, 0.0, 0.4025], ["N", 0.6667, 0.3333, 0.4025], ["N", 0.8333, 0.6667, 0.4025], ["N", 0.8333, 0.1667, 0.4025], ["Ga", 0.0, 0.5, 0.3623], ["Ga", 0.1667, 0.8333, 0.3623], ["Ga", 0.0, 0.0, 0.3623], ["Ga", 0.1667, 0.3333, 0.3623], ["Ga", 0.3333, 0.6667, 0.3623], ["Ga", 0.3333, 0.1667, 0.3623], ["Ga", 0.5, 0.5, 0.3623], ["Ga", 0.6667, 0.8333, 0.3623], ["Ga", 0.5, 0.0, 0.3623], ["Ga", 0.6667, 0.3333, 0.3623], ["Ga", 0.8333, 0.6667, 0.3623], ["Ga", 0.8333, 0.1667, 0.3623], ["N", 0.1667, 0.6667, 0.3492], ["N", 0.3333, 1.0, 0.3492], ["N", 0.1667, 0.1667, 0.3492], ["N", 0.3333, 0.5, 0.3492], ["N", 0.5, 0.8333, 0.3492], ["N", 0.5, 0.3333, 0.3492], ["N", 0.6667, 0.6667, 0.3492], ["N", 0.8333, 1.0, 0.3492], ["N", 0.6667, 0.1667, 0.3492], ["N", 0.8333, 0.5, 0.3492], ["N", 0.0, 0.8333, 0.3492], ["N", 1.0, 0.3333, 0.3492], ["H", 0.3333, 1.0, 0.3283], ["H", 0.1667, 0.1667, 0.3283], ["H", 0.3333, 0.5, 0.3283], ["H", 0.5, 0.8333, 0.3283], ["H", 0.6667, 0.6667, 0.3283], ["H", 0.6667, 0.1667, 0.3283], ["H", 0.8333, 0.5, 0.3283], ["H", 0.0, 0.8333, 0.3283], ["H", 1.0, 0.3333, 0.3283], ["Ga", 0.01, 0.4978, 0.9961], ["Ga", 0.1599, 0.8253, 0.9998], ["Ga", 0.9956, 0.9976, 0.0086], ["Ga", 0.1654, 0.3309, 0.0064], ["Ga", 0.3417, 0.6706, 0.9987], ["Ga", 0.3316, 0.1557, 0.9958], ["Ga", 0.5018, 0.4954, 0.0068], ["Ga", 0.6819, 0.8372, 0.0021], ["Ga", 0.5029, 0.9974, 0.9975], ["Ga", 0.6744, 0.333, 0.9981], ["Ga", 0.8322, 0.6595, 0.9991], ["Ga", 0.8255, 0.1617, 0.9995], ["N", 0.1718, 0.6632, 0.0123], ["N", 0.3318, 0.9933, 0.0119], ["N", 0.1696, 0.1647, 0.0125], ["N", 0.334, 0.4976, 0.013], ["N", 0.5094, 0.8341, 0.0125], ["N", 0.4982, 0.3255, 0.0112], ["N", 0.6672, 0.6617, 0.0141], ["N", 0.8364, 0.007, 0.0165], ["N", 0.6623, 0.1638, 0.0133], ["N", 0.8429, 0.499, 0.0123], ["N", 0.9954, 0.8301, 0.0142], ["N", 0.9982, 0.3289, 0.0127], ["Ga", 0.1666, 0.6654, 0.0525], ["Ga", 0.3338, 0.9987, 0.0522], ["Ga", 0.1693, 0.1668, 0.0545], ["Ga", 0.3338, 0.5021, 0.0546], ["Ga", 0.5011, 0.8347, 0.0527], ["Ga", 0.5004, 0.3297, 0.053], ["Ga", 0.6687, 0.6677, 0.0544], ["Ga", 0.832, 0.0015, 0.0556], ["Ga", 0.6652, 0.1657, 0.0529], ["Ga", 0.8349, 0.4994, 0.0523], ["Ga", 0.9997, 0.8305, 0.0544], ["Ga", 0.997, 0.3332, 0.0535], ["N", 0.0, 0.5, 0.0664], ["N", 0.1667, 0.8333, 0.0664], ["N", 0.0, 0.0, 0.0664], ["N", 0.1667, 0.3333, 0.0664], ["N", 0.3333, 0.6667, 0.0664], ["N", 0.3333, 0.1667, 0.0664], ["N", 0.5, 0.5, 0.0664], ["N", 0.6667, 0.8333, 0.0664], ["N", 0.5, 0.0, 0.0664], ["N", 0.6667, 0.3333, 0.0664], ["N", 0.8333, 0.6667, 0.0664], ["N", 0.8333, 0.1667, 0.0664], ["Ga", 0.0, 0.5, 0.1065], ["Ga", 0.1667, 0.8333, 0.1065], ["Ga", 0.0, 0.0, 0.1065], ["Ga", 0.1667, 0.3333, 0.1065], ["Ga", 0.3333, 0.6667, 0.1065], ["Ga", 0.3333, 0.1667, 0.1065], ["Ga", 0.5, 0.5, 0.1065], ["Ga", 0.6667, 0.8333, 0.1065], ["Ga", 0.5, 0.0, 0.1065], ["Ga", 0.6667, 0.3333, 0.1065], ["Ga", 0.8333, 0.6667, 0.1065], ["Ga", 0.8333, 0.1667, 0.1065], ["N", 0.1667, 0.6667, 0.1196], ["N", 0.3333, 1.0, 0.1196], ["N", 0.1667, 0.1667, 0.1196], ["N", 0.3333, 0.5, 0.1196], ["N", 0.5, 0.8333, 0.1196], ["N", 0.5, 0.3333, 0.1196], ["N", 0.6667, 0.6667, 0.1196], ["N", 0.8333, 1.0, 0.1196], ["N", 0.6667, 0.1667, 0.1196], ["N", 0.8333, 0.5, 0.1196], ["N", 0.0, 0.8333, 0.1196], ["N", 1.0, 0.3333, 0.1196], ["Ga", 0.1667, 0.6667, 0.1598], ["Ga", 0.3333, 1.0, 0.1598], ["Ga", 0.1667, 0.1667, 0.1598], ["Ga", 0.3333, 0.5, 0.1598], ["Ga", 0.5, 0.8333, 0.1598], ["Ga", 0.5, 0.3333, 0.1598], ["Ga", 0.6667, 0.6667, 0.1598], ["Ga", 0.8333, 1.0, 0.1598], ["Ga", 0.6667, 0.1667, 0.1598], ["Ga", 0.8333, 0.5, 0.1598], ["Ga", 0.0, 0.8333, 0.1598], ["Ga", 1.0, 0.3333, 0.1598], ["N", 0.0, 0.5, 0.1729], ["N", 0.1667, 0.8333, 0.1729], ["N", 0.0, 0.0, 0.1729], ["N", 0.1667, 0.3333, 0.1729], ["N", 0.3333, 0.6667, 0.1729], ["N", 0.3333, 0.1667, 0.1729], ["N", 0.5, 0.5, 0.1729], ["N", 0.6667, 0.8333, 0.1729], ["N", 0.5, 0.0, 0.1729], ["N", 0.6667, 0.3333, 0.1729], ["N", 0.8333, 0.6667, 0.1729], ["N", 0.8333, 0.1667, 0.1729], ["Ga", 0.0, 0.5, 0.213], ["Ga", 0.1667, 0.8333, 0.213], ["Ga", 0.0, 0.0, 0.213], ["Ga", 0.1667, 0.3333, 0.213], ["Ga", 0.3333, 0.6667, 0.213], ["Ga", 0.3333, 0.1667, 0.213], ["Ga", 0.5, 0.5, 0.213], ["Ga", 0.6667, 0.8333, 0.213], ["Ga", 0.5, 0.0, 0.213], ["Ga", 0.6667, 0.3333, 0.213], ["Ga", 0.8333, 0.6667, 0.213], ["Ga", 0.8333, 0.1667, 0.213], ["N", 0.1667, 0.6667, 0.2262], ["N", 0.3333, 1.0, 0.2262], ["N", 0.1667, 0.1667, 0.2262], ["N", 0.3333, 0.5, 0.2262], ["N", 0.5, 0.8333, 0.2262], ["N", 0.5, 0.3333, 0.2262], ["N", 0.6667, 0.6667, 0.2262], ["N", 0.8333, 1.0, 0.2262], ["N", 0.6667, 0.1667, 0.2262], ["N", 0.8333, 0.5, 0.2262], ["N", 0.0, 0.8333, 0.2262], ["N", 1.0, 0.3333, 0.2262], ["H", 0.3333, 1.0, 0.2471], ["H", 0.1667, 0.1667, 0.2471], ["H", 0.3333, 0.5, 0.2471], ["H", 0.5, 0.8333, 0.2471], ["H", 0.6667, 0.6667, 0.2471], ["H", 0.6667, 0.1667, 0.2471], ["H", 0.8333, 0.5, 0.2471], ["H", 0.0, 0.8333, 0.2471], ["H", 1.0, 0.3333, 0.2471], ["Y", 0.334, 0.5063, 0.6397], ["La", 0.9389, 0.0849, 0.7693], ["O", 0.1913, 0.3487, 0.9324], ["O", 0.4952, 0.9817, 0.9597], ["O", 0.8699, 0.3216, 0.9086], ["O", 0.5054, 0.5062, 0.6136], ["La", 0.4473, 0.2013, 0.8595], ["O", 0.8538, 0.573, 0.8171], ["O", 0.4104, 0.0797, 0.905], ["O", 0.7003, 0.9852, 0.7789], ["La", 0.8212, 0.4027, 0.8643], ["O", 0.8523, 0.6518, 0.6122], ["O", 0.8559, 0.1963, 0.6146], ["La", 0.3227, 0.4003, 0.7673], ["O", 0.8013, 0.1382, 0.9631], ["Y", 0.2927, 0.9199, 0.9385], ["O", 0.8486, 0.0935, 0.6709], ["O", 0.5523, 0.5421, 0.7432], ["O", 0.8517, 0.8398, 0.7805], ["La", 0.6189, 0.0661, 0.7416], ["Y", 0.332, 0.823, 0.6435], ["O", 0.2642, 0.2674, 0.7257], ["Y", 0.8366, 0.7575, 0.8234], ["Y", 0.4662, 0.9208, 0.8767], ["La", 0.0237, 0.8241, 0.756], ["O", 0.4681, 0.4546, 0.6692], ["O", 0.4042, 0.6438, 0.7828], ["La", 0.2942, 0.0922, 0.7061], ["O", 0.5071, 0.1702, 0.8145], ["O", 0.2992, 0.1227, 0.9595], ["O", 0.8052, 0.7523, 0.6653], ["O", 0.2961, 0.7712, 0.9066], ["O", 0.8657, 0.181, 0.7358], ["Y", 0.6301, 0.5752, 0.8903], ["O", 0.4285, 0.0676, 0.6605], ["O", 0.6205, 0.4342, 0.8527], ["O", 0.1548, 0.0243, 0.7946], ["O", 0.9745, 0.0636, 0.9174], ["La", 0.127, 0.1632, 0.8281], ["O", 0.102, 0.2966, 0.7882], ["O", 0.3005, 0.9416, 0.8505], ["O", 0.779, 0.7661, 0.9121], ["O", 0.1497, 0.7388, 0.788], ["La", 0.23, 0.1768, 0.9153], ["La", 0.0081, 0.842, 0.6394], ["O", 0.8003, 0.4651, 0.6827], ["La", 0.5993, 0.8198, 0.9373], ["O", 0.97, 0.606, 0.8874], ["La", 0.0804, 0.2964, 0.7097], ["La", 0.6856, 0.4394, 0.7273], ["O", 0.7242, 0.3853, 0.7703], ["O", 0.2031, 0.3167, 0.6122], ["O", 0.6257, 0.3003, 0.6169], ["Y", 0.9981, 0.6474, 0.6992], ["Y", 0.6121, 0.4115, 0.8067], ["O", 0.6958, 0.3432, 0.9617], ["La", 0.952, 0.4778, 0.7879], ["La", 0.8843, 0.5308, 0.9334], ["O", 0.8619, 0.7089, 0.7207], ["La", 0.6813, 0.5218, 0.6473], ["O", 0.9885, 0.8891, 0.856], ["La", 0.6882, 0.0827, 0.8222], ["La", 0.8214, 0.9011, 0.6997], ["O", 0.6083, 0.8318, 0.7252], ["La", 0.3455, 0.1588, 0.6315], ["Y", 0.628, 0.7474, 0.7671], ["O", 0.5257, 0.9856, 0.6152], ["O", 0.8577, 0.3166, 0.8233], ["Y", 0.0224, 0.1802, 0.6404], ["O", 0.1095, 0.7988, 0.9638], ["O", 0.529, 0.1981, 0.72], ["O", 0.2224, 0.9123, 0.6122], ["O", 0.3022, 0.6561, 0.6129], ["O", 0.0391, 0.4741, 0.9593], ["O", 0.3781, 0.6694, 0.9624], ["La", 0.6334, 0.1889, 0.9262], ["O", 0.1178, 0.9192, 0.9146], ["O", 0.4629, 0.6056, 0.9082], ["Y", 0.9656, 0.2442, 0.9351], ["O", 0.129, 0.7526, 0.6632], ["O", 0.4203, 0.9466, 0.7671], ["O", 0.6284, 0.1494, 0.8663], ["O", 0.6705, 0.4114, 0.9068], ["Y", 0.2668, 0.5681, 0.9265], ["Y", 0.8348, 0.9378, 0.8786], ["O", 0.1676, 0.0919, 0.6607], ["O", 0.5007, 0.8482, 0.8379], ["O", 0.7705, 0.8666, 0.9688], ["O", 0.6544, 0.9577, 0.9007], ["O", 0.88, 0.0514, 0.8375], ["O", 0.2536, 0.5163, 0.7288], ["O", 0.6818, 0.7323, 0.8568], ["O", 0.0091, 0.0121, 0.7288], ["O", 0.8214, 0.6537, 0.9624], ["O", 0.146, 0.3689, 0.6661], ["La", 0.4606, 0.6276, 0.8298], ["O", 0.0126, 0.5754, 0.7406], ["Y", 0.1131, 0.8192, 0.8767], ["Y", 0.9386, 0.8644, 0.9426], ["La", 0.2715, 0.7199, 0.7517], ["O", 0.6254, 0.6253, 0.8042], ["O", 0.1929, 0.8609, 0.722], ["O", 0.404, 0.7, 0.6667], ["Y", 0.3106, 0.9603, 0.804], ["La", 0.4543, 0.5976, 0.703], ["La", 0.682, 0.152, 0.6464], ["O", 0.0034, 0.0137, 0.6116], ["O", 0.3819, 0.3634, 0.8115], ["O", 0.2471, 0.2215, 0.8691]]}, "structure_after_r2scan": {"lattice_angstrom": [[9.567, 5.524, 0.0], [-9.567, 5.524, 0.0], [0.0, 0.0, 48.766]], "sites_fractional": [["Ga", 0.0025, 0.5005, 0.5698], ["Ga", 0.1757, 0.8408, 0.5761], ["Ga", 0.0001, 0.0004, 0.5758], ["Ga", 0.177, 0.3333, 0.5767], ["Ga", 0.3306, 0.6643, 0.5765], ["Ga", 0.3355, 0.1663, 0.5676], ["Ga", 0.503, 0.5051, 0.5773], ["Ga", 0.6671, 0.8347, 0.5699], ["Ga", 0.509, 0.9985, 0.5784], ["Ga", 0.6638, 0.3289, 0.5798], ["Ga", 0.841, 0.6691, 0.5763], ["Ga", 0.8388, 0.1724, 0.5778], ["N", 0.1671, 0.6703, 0.5618], ["N", 0.3457, 0.0038, 0.5615], ["N", 0.1671, 0.1646, 0.561], ["N", 0.337, 0.5019, 0.5621], ["N", 0.4977, 0.8295, 0.5618], ["N", 0.5035, 0.3373, 0.563], ["N", 0.673, 0.6693, 0.5624], ["N", 0.8337, 0.0038, 0.5623], ["N", 0.6708, 0.169, 0.5636], ["N", 0.8308, 0.4947, 0.5631], ["N", 0.0061, 0.8367, 0.5622], ["N", 0.0091, 0.3356, 0.5626], ["Ga", 0.1679, 0.6683, 0.5218], ["Ga", 0.3353, 0.9987, 0.5216], ["Ga", 0.165, 0.1665, 0.5213], ["Ga", 0.3338, 0.5003, 0.5228], ["Ga", 0.4983, 0.833, 0.5219], ["Ga", 0.503, 0.3362, 0.5223], ["Ga", 0.6674, 0.6659, 0.5221], ["Ga", 0.8343, 0.002, 0.522], ["Ga", 0.6669, 0.1671, 0.5237], ["Ga", 0.8312, 0.4986, 0.5225], ["Ga", 0.0009, 0.8338, 0.5227], ["Ga", 0.0012, 0.3321, 0.5222], ["N", 0.0, 0.5, 0.509], ["N", 0.1667, 0.8333, 0.509], ["N", 0.0, 0.0, 0.509], ["N", 0.1667, 0.3333, 0.509], ["N", 0.3333, 0.6667, 0.509], ["N", 0.3333, 0.1667, 0.509], ["N", 0.5, 0.5, 0.509], ["N", 0.6667, 0.8333, 0.509], ["N", 0.5, 0.0, 0.509], ["N", 0.6667, 0.3333, 0.509], ["N", 0.8333, 0.6667, 0.509], ["N", 0.8333, 0.1667, 0.509], ["Ga", 0.0, 0.5, 0.4688], ["Ga", 0.1667, 0.8333, 0.4688], ["Ga", 0.0, 0.0, 0.4688], ["Ga", 0.1667, 0.3333, 0.4688], ["Ga", 0.3333, 0.6667, 0.4688], ["Ga", 0.3333, 0.1667, 0.4688], ["Ga", 0.5, 0.5, 0.4688], ["Ga", 0.6667, 0.8333, 0.4688], ["Ga", 0.5, 0.0, 0.4688], ["Ga", 0.6667, 0.3333, 0.4688], ["Ga", 0.8333, 0.6667, 0.4688], ["Ga", 0.8333, 0.1667, 0.4688], ["N", 0.1667, 0.6667, 0.4557], ["N", 0.3333, 1.0, 0.4557], ["N", 0.1667, 0.1667, 0.4557], ["N", 0.3333, 0.5, 0.4557], ["N", 0.5, 0.8333, 0.4557], ["N", 0.5, 0.3333, 0.4557], ["N", 0.6667, 0.6667, 0.4557], ["N", 0.8333, 1.0, 0.4557], ["N", 0.6667, 0.1667, 0.4557], ["N", 0.8333, 0.5, 0.4557], ["N", 0.0, 0.8333, 0.4557], ["N", 1.0, 0.3333, 0.4557], ["Ga", 0.1667, 0.6667, 0.4156], ["Ga", 0.3333, 1.0, 0.4156], ["Ga", 0.1667, 0.1667, 0.4156], ["Ga", 0.3333, 0.5, 0.4156], ["Ga", 0.5, 0.8333, 0.4156], ["Ga", 0.5, 0.3333, 0.4156], ["Ga", 0.6667, 0.6667, 0.4156], ["Ga", 0.8333, 1.0, 0.4156], ["Ga", 0.6667, 0.1667, 0.4156], ["Ga", 0.8333, 0.5, 0.4156], ["Ga", 0.0, 0.8333, 0.4156], ["Ga", 1.0, 0.3333, 0.4156], ["N", 0.0, 0.5, 0.4025], ["N", 0.1667, 0.8333, 0.4025], ["N", 0.0, 0.0, 0.4025], ["N", 0.1667, 0.3333, 0.4025], ["N", 0.3333, 0.6667, 0.4025], ["N", 0.3333, 0.1667, 0.4025], ["N", 0.5, 0.5, 0.4025], ["N", 0.6667, 0.8333, 0.4025], ["N", 0.5, 0.0, 0.4025], ["N", 0.6667, 0.3333, 0.4025], ["N", 0.8333, 0.6667, 0.4025], ["N", 0.8333, 0.1667, 0.4025], ["Ga", 0.0, 0.5, 0.3623], ["Ga", 0.1667, 0.8333, 0.3623], ["Ga", 0.0, 0.0, 0.3623], ["Ga", 0.1667, 0.3333, 0.3623], ["Ga", 0.3333, 0.6667, 0.3623], ["Ga", 0.3333, 0.1667, 0.3623], ["Ga", 0.5, 0.5, 0.3623], ["Ga", 0.6667, 0.8333, 0.3623], ["Ga", 0.5, 0.0, 0.3623], ["Ga", 0.6667, 0.3333, 0.3623], ["Ga", 0.8333, 0.6667, 0.3623], ["Ga", 0.8333, 0.1667, 0.3623], ["N", 0.1667, 0.6667, 0.3492], ["N", 0.3333, 1.0, 0.3492], ["N", 0.1667, 0.1667, 0.3492], ["N", 0.3333, 0.5, 0.3492], ["N", 0.5, 0.8333, 0.3492], ["N", 0.5, 0.3333, 0.3492], ["N", 0.6667, 0.6667, 0.3492], ["N", 0.8333, 1.0, 0.3492], ["N", 0.6667, 0.1667, 0.3492], ["N", 0.8333, 0.5, 0.3492], ["N", 0.0, 0.8333, 0.3492], ["N", 1.0, 0.3333, 0.3492], ["H", 0.3333, 1.0, 0.3283], ["H", 0.1667, 0.1667, 0.3283], ["H", 0.3333, 0.5, 0.3283], ["H", 0.5, 0.8333, 0.3283], ["H", 0.6667, 0.6667, 0.3283], ["H", 0.6667, 0.1667, 0.3283], ["H", 0.8333, 0.5, 0.3283], ["H", 0.0, 0.8333, 0.3283], ["H", 1.0, 0.3333, 0.3283], ["Ga", 0.0073, 0.5002, 0.9957], ["Ga", 0.1605, 0.8228, 0.0003], ["Ga", 0.9995, 0.0007, 0.0085], ["Ga", 0.1655, 0.3321, 0.9955], ["Ga", 0.3376, 0.6688, 0.0004], ["Ga", 0.3288, 0.1557, 0.9967], ["Ga", 0.4996, 0.496, 0.0059], ["Ga", 0.6725, 0.8348, 0.0014], ["Ga", 0.4997, 0.999, 0.9972], ["Ga", 0.6727, 0.3338, 0.9972], ["Ga", 0.8324, 0.6633, 0.9987], ["Ga", 0.8243, 0.1624, 0.9998], ["N", 0.1684, 0.6598, 0.0136], ["N", 0.3299, 0.9935, 0.0126], ["N", 0.1692, 0.1705, 0.0118], ["N", 0.3298, 0.4934, 0.0122], ["N", 0.5047, 0.8353, 0.0131], ["N", 0.4978, 0.3266, 0.0114], ["N", 0.6656, 0.6627, 0.014], ["N", 0.8346, 0.0032, 0.0154], ["N", 0.6607, 0.1652, 0.0133], ["N", 0.8404, 0.5008, 0.012], ["N", 0.9966, 0.8318, 0.0141], ["N", 0.001, 0.3297, 0.011], ["Ga", 0.1658, 0.6646, 0.0529], ["Ga", 0.3336, 0.9988, 0.0522], ["Ga", 0.17, 0.1707, 0.0531], ["Ga", 0.3308, 0.499, 0.0531], ["Ga", 0.5003, 0.8349, 0.0527], ["Ga", 0.5005, 0.3302, 0.0526], ["Ga", 0.6682, 0.6674, 0.0538], ["Ga", 0.8319, 0.0012, 0.0547], ["Ga", 0.6648, 0.1661, 0.0526], ["Ga", 0.835, 0.4994, 0.0518], ["Ga", 0.9997, 0.8309, 0.054], ["Ga", 0.0004, 0.3335, 0.0517], ["N", 0.0, 0.5, 0.0664], ["N", 0.1667, 0.8333, 0.0664], ["N", 0.0, 0.0, 0.0664], ["N", 0.1667, 0.3333, 0.0664], ["N", 0.3333, 0.6667, 0.0664], ["N", 0.3333, 0.1667, 0.0664], ["N", 0.5, 0.5, 0.0664], ["N", 0.6667, 0.8333, 0.0664], ["N", 0.5, 0.0, 0.0664], ["N", 0.6667, 0.3333, 0.0664], ["N", 0.8333, 0.6667, 0.0664], ["N", 0.8333, 0.1667, 0.0664], ["Ga", 0.0, 0.5, 0.1065], ["Ga", 0.1667, 0.8333, 0.1065], ["Ga", 0.0, 0.0, 0.1065], ["Ga", 0.1667, 0.3333, 0.1065], ["Ga", 0.3333, 0.6667, 0.1065], ["Ga", 0.3333, 0.1667, 0.1065], ["Ga", 0.5, 0.5, 0.1065], ["Ga", 0.6667, 0.8333, 0.1065], ["Ga", 0.5, 0.0, 0.1065], ["Ga", 0.6667, 0.3333, 0.1065], ["Ga", 0.8333, 0.6667, 0.1065], ["Ga", 0.8333, 0.1667, 0.1065], ["N", 0.1667, 0.6667, 0.1196], ["N", 0.3333, 1.0, 0.1196], ["N", 0.1667, 0.1667, 0.1196], ["N", 0.3333, 0.5, 0.1196], ["N", 0.5, 0.8333, 0.1196], ["N", 0.5, 0.3333, 0.1196], ["N", 0.6667, 0.6667, 0.1196], ["N", 0.8333, 1.0, 0.1196], ["N", 0.6667, 0.1667, 0.1196], ["N", 0.8333, 0.5, 0.1196], ["N", 0.0, 0.8333, 0.1196], ["N", 1.0, 0.3333, 0.1196], ["Ga", 0.1667, 0.6667, 0.1598], ["Ga", 0.3333, 1.0, 0.1598], ["Ga", 0.1667, 0.1667, 0.1598], ["Ga", 0.3333, 0.5, 0.1598], ["Ga", 0.5, 0.8333, 0.1598], ["Ga", 0.5, 0.3333, 0.1598], ["Ga", 0.6667, 0.6667, 0.1598], ["Ga", 0.8333, 1.0, 0.1598], ["Ga", 0.6667, 0.1667, 0.1598], ["Ga", 0.8333, 0.5, 0.1598], ["Ga", 0.0, 0.8333, 0.1598], ["Ga", 1.0, 0.3333, 0.1598], ["N", 0.0, 0.5, 0.1729], ["N", 0.1667, 0.8333, 0.1729], ["N", 0.0, 0.0, 0.1729], ["N", 0.1667, 0.3333, 0.1729], ["N", 0.3333, 0.6667, 0.1729], ["N", 0.3333, 0.1667, 0.1729], ["N", 0.5, 0.5, 0.1729], ["N", 0.6667, 0.8333, 0.1729], ["N", 0.5, 0.0, 0.1729], ["N", 0.6667, 0.3333, 0.1729], ["N", 0.8333, 0.6667, 0.1729], ["N", 0.8333, 0.1667, 0.1729], ["Ga", 0.0, 0.5, 0.213], ["Ga", 0.1667, 0.8333, 0.213], ["Ga", 0.0, 0.0, 0.213], ["Ga", 0.1667, 0.3333, 0.213], ["Ga", 0.3333, 0.6667, 0.213], ["Ga", 0.3333, 0.1667, 0.213], ["Ga", 0.5, 0.5, 0.213], ["Ga", 0.6667, 0.8333, 0.213], ["Ga", 0.5, 0.0, 0.213], ["Ga", 0.6667, 0.3333, 0.213], ["Ga", 0.8333, 0.6667, 0.213], ["Ga", 0.8333, 0.1667, 0.213], ["N", 0.1667, 0.6667, 0.2262], ["N", 0.3333, 1.0, 0.2262], ["N", 0.1667, 0.1667, 0.2262], ["N", 0.3333, 0.5, 0.2262], ["N", 0.5, 0.8333, 0.2262], ["N", 0.5, 0.3333, 0.2262], ["N", 0.6667, 0.6667, 0.2262], ["N", 0.8333, 1.0, 0.2262], ["N", 0.6667, 0.1667, 0.2262], ["N", 0.8333, 0.5, 0.2262], ["N", 0.0, 0.8333, 0.2262], ["N", 1.0, 0.3333, 0.2262], ["H", 0.3333, 1.0, 0.2471], ["H", 0.1667, 0.1667, 0.2471], ["H", 0.3333, 0.5, 0.2471], ["H", 0.5, 0.8333, 0.2471], ["H", 0.6667, 0.6667, 0.2471], ["H", 0.6667, 0.1667, 0.2471], ["H", 0.8333, 0.5, 0.2471], ["H", 0.0, 0.8333, 0.2471], ["H", 1.0, 0.3333, 0.2471], ["Y", 0.3347, 0.5106, 0.6391], ["La", 0.9132, 0.0834, 0.7673], ["O", 0.1699, 0.334, 0.949], ["O", 0.4798, 0.9829, 0.9598], ["O", 0.8584, 0.3338, 0.9084], ["O", 0.5141, 0.5221, 0.6139], ["La", 0.4137, 0.2144, 0.8571], ["O", 0.8289, 0.5837, 0.808], ["O", 0.3768, 0.081, 0.905], ["O", 0.6727, 0.9919, 0.7774], ["La", 0.7943, 0.4035, 0.8646], ["O", 0.8618, 0.6644, 0.6125], ["O", 0.8684, 0.2072, 0.6141], ["La", 0.2827, 0.4003, 0.7707], ["O", 0.7873, 0.1367, 0.9639], ["Y", 0.2723, 0.917, 0.939], ["O", 0.844, 0.0967, 0.6698], ["O", 0.5076, 0.5205, 0.7452], ["O", 0.8122, 0.8426, 0.7838], ["La", 0.591, 0.0868, 0.7431], ["Y", 0.3367, 0.8247, 0.6442], ["O", 0.197, 0.2661, 0.7286], ["Y", 0.7908, 0.7428, 0.8238], ["Y", 0.4292, 0.9275, 0.876], ["La", 0.9631, 0.7888, 0.7601], ["O", 0.4628, 0.4263, 0.6681], ["O", 0.3747, 0.6471, 0.783], ["La", 0.2294, 0.085, 0.7139], ["O", 0.4661, 0.1739, 0.8132], ["O", 0.2898, 0.1172, 0.9607], ["O", 0.8506, 0.7525, 0.6699], ["O", 0.3035, 0.7714, 0.9112], ["O", 0.8329, 0.1683, 0.7319], ["Y", 0.6012, 0.5738, 0.8899], ["O", 0.4443, 0.0606, 0.6578], ["O", 0.6062, 0.4472, 0.8508], ["O", 0.1197, 0.0323, 0.7942], ["O", 0.9515, 0.0727, 0.9172], ["La", 0.0831, 0.159, 0.8302], ["O", 0.0484, 0.3092, 0.7864], ["O", 0.2622, 0.9445, 0.8501], ["O", 0.7367, 0.7742, 0.9104], ["O", 0.1215, 0.7387, 0.7872], ["La", 0.2088, 0.1738, 0.9185], ["La", 0.0361, 0.8587, 0.6395], ["O", 0.7829, 0.4589, 0.6822], ["La", 0.556, 0.8217, 0.9351], ["O", 0.9395, 0.6273, 0.8853], ["La", 0.0392, 0.3301, 0.7093], ["La", 0.6517, 0.431, 0.726], ["O", 0.6879, 0.349, 0.7669], ["O", 0.2096, 0.3147, 0.6126], ["O", 0.6312, 0.3106, 0.617], ["Y", 0.9671, 0.6622, 0.6984], ["Y", 0.6047, 0.4109, 0.804], ["O", 0.6889, 0.3494, 0.9608], ["La", 0.9276, 0.4589, 0.7844], ["La", 0.8749, 0.5416, 0.9325], ["O", 0.8006, 0.6867, 0.7246], ["La", 0.6968, 0.5366, 0.647], ["O", 0.9457, 0.9018, 0.854], ["La", 0.6467, 0.0833, 0.8205], ["La", 0.7954, 0.8927, 0.7004], ["O", 0.5766, 0.8057, 0.724], ["La", 0.3781, 0.2108, 0.6439], ["Y", 0.5941, 0.7421, 0.7666], ["O", 0.5416, 0.9733, 0.6137], ["O", 0.7982, 0.3247, 0.8212], ["Y", 0.0259, 0.1824, 0.6417], ["O", 0.1127, 0.7714, 0.9653], ["O", 0.4735, 0.1945, 0.7206], ["O", 0.223, 0.8855, 0.6115], ["O", 0.2974, 0.6507, 0.6126], ["O", 0.0234, 0.4758, 0.9583], ["O", 0.3638, 0.6628, 0.964], ["La", 0.6087, 0.1948, 0.9236], ["O", 0.0878, 0.9164, 0.9178], ["O", 0.418, 0.5678, 0.909], ["Y", 0.943, 0.2476, 0.9364], ["O", 0.134, 0.7515, 0.6656], ["O", 0.3904, 0.9565, 0.7672], ["O", 0.5913, 0.1585, 0.8661], ["O", 0.6518, 0.4174, 0.9064], ["Y", 0.241, 0.557, 0.9307], ["Y", 0.788, 0.9468, 0.8768], ["O", 0.1618, 0.0926, 0.6631], ["O", 0.4732, 0.8537, 0.8389], ["O", 0.7258, 0.8584, 0.9663], ["O", 0.6228, 0.9744, 0.9004], ["O", 0.8438, 0.0816, 0.8406], ["O", 0.2296, 0.5307, 0.7287], ["O", 0.643, 0.7326, 0.8568], ["O", 0.9726, 0.983, 0.7303], ["O", 0.8217, 0.6709, 0.9622], ["O", 0.1503, 0.376, 0.6666], ["La", 0.427, 0.6236, 0.8299], ["O", 0.9682, 0.5542, 0.7376], ["Y", 0.0735, 0.8445, 0.8757], ["Y", 0.8927, 0.8705, 0.9397], ["La", 0.2457, 0.7303, 0.7508], ["O", 0.5862, 0.6084, 0.8033], ["O", 0.1381, 0.8479, 0.7249], ["O", 0.4157, 0.6974, 0.6655], ["Y", 0.2715, 0.9629, 0.8031], ["La", 0.4207, 0.5732, 0.7045], ["La", 0.6842, 0.1484, 0.6455], ["O", 0.9925, 0.0116, 0.6122], ["O", 0.322, 0.3616, 0.817], ["O", 0.2017, 0.1982, 0.8723]]}, "definitions": "The barrier for holes is the channel's valence edge less the insulator's, and that for electrons is the insulator's conduction edge less the channel's. By our own rule, the glass's valence edge passes over one filled level for every 20 anions, which in oxides usually puts it 0.2 to 0.7 eV under the highest, and with nitrogen can put it further. Its conduction edge passes over up to as many empty levels that are spread over fewer than ten atoms.", "run_times": ["r²SCAN and HSE06 on the channel's crystal (4 atoms): 11 s on 16 vCPUs (Intel Xeon).", "melt, quench and vibrations of the glass with PET-MAD, 6 runs (95 atoms): 1,026 to 1,241 s each on 4 vCPUs (AMD EPYC, Intel Xeon).", "r²SCAN relaxation of the glass in the DFT code, 6 runs (95 atoms): 117 to 526 s each on 16 vCPUs (AMD EPYC).", "levels of the glass in the DFT code, once with HSE06 and twice with dielectric-dependent PBE0, 6 runs (95 atoms): 269 to 451 s each on 16 vCPUs (AMD EPYC).", "melt and quench of the insulator on the channel with PET-MAD, 10 runs (277 atoms): 645 to 2,089 s each on 16 vCPUs (AMD EPYC, Intel Xeon).", "r²SCAN relaxation of the stack in the DFT code, 10 runs (367 atoms): 422 to 1,436 s each on 16 vCPUs (AMD EPYC, Intel Xeon)."]}